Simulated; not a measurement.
{"material": "amorphous Hf₂La₂O₇ on 4H-SiC", "family": "amorphous insulators on GaN and silicon carbide", "design": {"channel": "4H-SiC", "host": "Hf", "guest": "La", "share": 0.5, "nitrogen": 0}, "what": "one periodic stack of amorphous Hf₂La₂O₇ and 4H-SiC(0001), with two interfaces", "formula": "Hf16La16C120H24O68Si120", "method": "Quenched from the melt with the learned potential PET-MAD, and partly relaxed in r²SCAN with the channel's inner planes held. The barriers use this stack's line-up, HSE06 edges for the channel, and dielectric-dependent PBE0 edges for the vibrating glass. The channel is two mirrored halves, whose backs are capped with hydrogen and face each other across a gap.", "check_against_measurements": {"summary": "Barriers for holes were compared with 18 photoemission values from three groups, mostly of simple oxides on GaN. A change of insulator within one group's values was 0.63 eV off, against 1.03 eV for predicting no change, but among the metal oxides alone it was hardly better than predicting no change. Barriers for electrons failed the same check (1.6 eV off, no better than no change), and oxynitrides, the interface's own dipole and the other properties are unchecked.", "properties": {"barrier for holes": {"bar": "missed, with an error in a change of 0.63 eV, where 0.5 was allowed and predicting no change gives 1.03", "least_change_taken_as_resolved": "0.65 eV"}}, "failed": {"barrier for electrons": "an error in a change of 1.63 eV, against a bar of 0.50 and 1.60 for predicting no change"}}, "known_limit": "Against 12 measured cases on GaN and SiC, ten of this method's conduction edges were within about 0.8 eV, as often high as low. MgO's was about 3 eV too low, and that of an oxide of Al and Ti 1.5 eV too high. So a change in the barrier for electrons between insulators was no better than predicting none.", "caveats": ["By our own rule, a cell is partly crystallised if its cations' strongest Bragg peak is over half a perfect crystal's. Glassy ones have 0.15 to 0.4 of it, and some lie between.", "The hybrid's gaps of these glasses can miss those of real films by about 2 eV either way. Silica's is 9.9 eV against a measured 8.9 (Afanas'ev and Stesmans, 2000), and MgO's barriers on GaN are 2.3 eV for holes and 0.1 for electrons, against a measured 1.2 and 2.8 (Supardan and colleagues, 2019)."], "against_photoemission": "This very pair wasn't compared. In the check's Al₂Hf₂O₇ on 4H-SiC, the insulator's conduction edge over the channel's valence edge is 0.24 eV below one group's measured value, and the barrier for holes is 1.01 eV above one group's measured value. In the check's HfO₂ on 4H-SiC, the insulator's conduction edge over the channel's valence edge is 0.23 eV above one group's measured value, and the barrier for holes is 0.57 eV above one group's measured value. This design may miss by another amount.", "quench_ps": 13.8, "partly_crystallised": false, "strongest_bragg_peak_of_the_cations": 0.447, "barriers_ev": {"electrons": 0.747, "holes": 1.881}, "r2scan_gap_at_one_k_point_ev": 0.95, "largest_force_left_ev_angstrom": 0.088, "structure_from_learned_potential": {"lattice_angstrom": [[9.228, 5.328, 0.0], [-9.228, 5.328, 0.0], [0.0, 0.0, 45.067]], "sites_fractional": [["Si", 0.0008, 0.5063, 0.6074], ["Si", 0.1588, 0.834, 0.6099], ["Si", 0.9954, 0.0018, 0.6087], ["Si", 0.1628, 0.3373, 0.608], ["Si", 0.3282, 0.6698, 0.608], ["Si", 0.3284, 0.167, 0.6088], ["Si", 0.496, 0.5008, 0.6079], ["Si", 0.6573, 0.8279, 0.6089], ["Si", 0.5014, 0.0008, 0.6082], ["Si", 0.6673, 0.3362, 0.6094], ["Si", 0.8264, 0.6662, 0.6069], ["Si", 0.8346, 0.1752, 0.6091], ["C", 0.165, 0.6724, 0.594], ["C", 0.3306, 1.0, 0.5957], ["C", 0.1627, 0.1678, 0.5946], ["C", 0.3312, 0.5026, 0.5944], ["C", 0.4968, 0.8335, 0.5939], ["C", 0.498, 0.3339, 0.5954], ["C", 0.6612, 0.6659, 0.5936], ["C", 0.8274, 0.0007, 0.5961], ["C", 0.6661, 0.1702, 0.5948], ["C", 0.8307, 0.5015, 0.5941], ["C", 0.9946, 0.8346, 0.5945], ["C", 0.9985, 0.3375, 0.5936], ["Si", 0.1667, 0.6681, 0.5523], ["Si", 0.3326, 0.9996, 0.5529], ["Si", 0.1658, 0.1666, 0.5525], ["Si", 0.333, 0.5005, 0.5523], ["Si", 0.4995, 0.8333, 0.5522], ["Si", 0.4998, 0.3333, 0.5527], ["Si", 0.6655, 0.6666, 0.5519], ["Si", 0.8321, 0.0001, 0.553], ["Si", 0.6668, 0.1676, 0.5526], ["Si", 0.8327, 0.4999, 0.5522], ["Si", 0.9994, 0.8337, 0.5524], ["Si", 0.9996, 0.3338, 0.5521], ["C", 0.1667, 0.5, 0.5384], ["C", 0.3333, 0.8333, 0.5384], ["C", 0.1667, 1.0, 0.5384], ["C", 0.3333, 0.3333, 0.5384], ["C", 0.5, 0.6667, 0.5384], ["C", 0.5, 0.1667, 0.5384], ["C", 0.6667, 0.5, 0.5384], ["C", 0.8333, 0.8333, 0.5384], ["C", 0.6667, 1.0, 0.5384], ["C", 0.8333, 0.3333, 0.5384], ["C", 0.0, 0.6667, 0.5384], ["C", 0.0, 0.1667, 0.5384], ["Si", 0.1667, 0.5, 0.4963], ["Si", 0.3333, 0.8333, 0.4963], ["Si", 0.1667, 1.0, 0.4963], ["Si", 0.3333, 0.3333, 0.4963], ["Si", 0.5, 0.6667, 0.4963], ["Si", 0.5, 0.1667, 0.4963], ["Si", 0.6667, 0.5, 0.4963], ["Si", 0.8333, 0.8333, 0.4963], ["Si", 0.6667, 1.0, 0.4963], ["Si", 0.8333, 0.3333, 0.4963], ["Si", 0.0, 0.6667, 0.4963], ["Si", 0.0, 0.1667, 0.4963], ["C", 0.1667, 0.6667, 0.4823], ["C", 0.3333, 0.0, 0.4823], ["C", 0.1667, 0.1667, 0.4823], ["C", 0.3333, 0.5, 0.4823], ["C", 0.5, 0.8333, 0.4823], ["C", 0.5, 0.3333, 0.4823], ["C", 0.6667, 0.6667, 0.4823], ["C", 0.8333, 0.0, 0.4823], ["C", 0.6667, 0.1667, 0.4823], ["C", 0.8333, 0.5, 0.4823], ["C", 0.0, 0.8333, 0.4823], ["C", 0.0, 0.3333, 0.4823], ["Si", 0.1667, 0.6667, 0.4405], ["Si", 0.3333, 0.0, 0.4405], ["Si", 0.1667, 0.1667, 0.4405], ["Si", 0.3333, 0.5, 0.4405], ["Si", 0.5, 0.8333, 0.4405], ["Si", 0.5, 0.3333, 0.4405], ["Si", 0.6667, 0.6667, 0.4405], ["Si", 0.8333, 0.0, 0.4405], ["Si", 0.6667, 0.1667, 0.4405], ["Si", 0.8333, 0.5, 0.4405], ["Si", 0.0, 0.8333, 0.4405], ["Si", 0.0, 0.3333, 0.4405], ["C", 1.0, 0.5, 0.4266], ["C", 0.1667, 0.8333, 0.4266], ["C", 0.0, 0.0, 0.4266], ["C", 0.1667, 0.3333, 0.4266], ["C", 0.3333, 0.6667, 0.4266], ["C", 0.3333, 0.1667, 0.4266], ["C", 0.5, 0.5, 0.4266], ["C", 0.6667, 0.8333, 0.4266], ["C", 0.5, 1.0, 0.4266], ["C", 0.6667, 0.3333, 0.4266], ["C", 0.8333, 0.6667, 0.4266], ["C", 0.8333, 0.1667, 0.4266], ["Si", 1.0, 0.5, 0.3846], ["Si", 0.1667, 0.8333, 0.3846], ["Si", 0.0, 0.0, 0.3846], ["Si", 0.1667, 0.3333, 0.3846], ["Si", 0.3333, 0.6667, 0.3846], ["Si", 0.3333, 0.1667, 0.3846], ["Si", 0.5, 0.5, 0.3846], ["Si", 0.6667, 0.8333, 0.3846], ["Si", 0.5, 1.0, 0.3846], ["Si", 0.6667, 0.3333, 0.3846], ["Si", 0.8333, 0.6667, 0.3846], ["Si", 0.8333, 0.1667, 0.3846], ["C", 0.1667, 0.6667, 0.3706], ["C", 0.3333, 0.0, 0.3706], ["C", 0.1667, 0.1667, 0.3706], ["C", 0.3333, 0.5, 0.3706], ["C", 0.5, 0.8333, 0.3706], ["C", 0.5, 0.3333, 0.3706], ["C", 0.6667, 0.6667, 0.3706], ["C", 0.8333, 0.0, 0.3706], ["C", 0.6667, 0.1667, 0.3706], ["C", 0.8333, 0.5, 0.3706], ["C", 0.0, 0.8333, 0.3706], ["C", 0.0, 0.3333, 0.3706], ["H", 0.1667, 0.6667, 0.3469], ["H", 0.3333, 0.0, 0.3469], ["H", 0.1667, 0.1667, 0.3469], ["H", 0.3333, 0.5, 0.3469], ["H", 0.5, 0.8333, 0.3469], ["H", 0.5, 0.3333, 0.3469], ["H", 0.6667, 0.6667, 0.3469], ["H", 0.8333, 0.0, 0.3469], ["H", 0.6667, 0.1667, 0.3469], ["H", 0.8333, 0.5, 0.3469], ["H", 0.0, 0.8333, 0.3469], ["H", 0.0, 0.3333, 0.3469], ["Si", 0.0033, 0.5026, 0.9995], ["Si", 0.1693, 0.8344, 0.9994], ["Si", 0.0006, 0.9976, 0.9992], ["Si", 0.1709, 0.3339, 0.9988], ["Si", 0.3354, 0.6669, 0.0007], ["Si", 0.3354, 0.1669, 0.0027], ["Si", 0.5023, 0.5009, 0.0009], ["Si", 0.6681, 0.8343, 0.0004], ["Si", 0.5015, 0.9994, 0.0012], ["Si", 0.6691, 0.3325, 0.0008], ["Si", 0.8346, 0.6676, 0.0015], ["Si", 0.8319, 0.1658, 0.9982], ["C", 0.1684, 0.6677, 0.0141], ["C", 0.334, 0.9994, 0.0146], ["C", 0.1669, 0.1666, 0.0138], ["C", 0.3342, 0.4995, 0.0144], ["C", 0.5004, 0.8327, 0.0147], ["C", 0.5028, 0.3339, 0.0144], ["C", 0.668, 0.6671, 0.0149], ["C", 0.8359, 0.0024, 0.0136], ["C", 0.6684, 0.1667, 0.0145], ["C", 0.8355, 0.4998, 0.0143], ["C", 0.0027, 0.8335, 0.0142], ["C", 0.0018, 0.3334, 0.0123], ["Si", 0.1667, 0.6668, 0.0558], ["Si", 0.3331, 0.9999, 0.0563], ["Si", 0.1666, 0.1667, 0.0558], ["Si", 0.3331, 0.4999, 0.0559], ["Si", 0.5001, 0.8331, 0.056], ["Si", 0.5003, 0.3332, 0.0563], ["Si", 0.6668, 0.6669, 0.0561], ["Si", 0.834, 0.0008, 0.0554], ["Si", 0.6675, 0.1667, 0.056], ["Si", 0.834, 0.4999, 0.056], ["Si", 0.0005, 0.8335, 0.0558], ["Si", 0.0002, 0.3331, 0.055], ["C", 0.1667, 0.5, 0.0697], ["C", 0.3333, 0.8333, 0.0697], ["C", 0.1667, 1.0, 0.0697], ["C", 0.3333, 0.3333, 0.0697], ["C", 0.5, 0.6667, 0.0697], ["C", 0.5, 0.1667, 0.0697], ["C", 0.6667, 0.5, 0.0697], ["C", 0.8333, 0.8333, 0.0697], ["C", 0.6667, 1.0, 0.0697], ["C", 0.8333, 0.3333, 0.0697], ["C", 0.0, 0.6667, 0.0697], ["C", 0.0, 0.1667, 0.0697], ["Si", 0.1667, 0.5, 0.1117], ["Si", 0.3333, 0.8333, 0.1117], ["Si", 0.1667, 1.0, 0.1117], ["Si", 0.3333, 0.3333, 0.1117], ["Si", 0.5, 0.6667, 0.1117], ["Si", 0.5, 0.1667, 0.1117], ["Si", 0.6667, 0.5, 0.1117], ["Si", 0.8333, 0.8333, 0.1117], ["Si", 0.6667, 1.0, 0.1117], ["Si", 0.8333, 0.3333, 0.1117], ["Si", 0.0, 0.6667, 0.1117], ["Si", 0.0, 0.1667, 0.1117], ["C", 0.1667, 0.6667, 0.1257], ["C", 0.3333, 0.0, 0.1257], ["C", 0.1667, 0.1667, 0.1257], ["C", 0.3333, 0.5, 0.1257], ["C", 0.5, 0.8333, 0.1257], ["C", 0.5, 0.3333, 0.1257], ["C", 0.6667, 0.6667, 0.1257], ["C", 0.8333, 0.0, 0.1257], ["C", 0.6667, 0.1667, 0.1257], ["C", 0.8333, 0.5, 0.1257], ["C", 0.0, 0.8333, 0.1257], ["C", 0.0, 0.3333, 0.1257], ["Si", 0.1667, 0.6667, 0.1676], ["Si", 0.3333, 0.0, 0.1676], ["Si", 0.1667, 0.1667, 0.1676], ["Si", 0.3333, 0.5, 0.1676], ["Si", 0.5, 0.8333, 0.1676], ["Si", 0.5, 0.3333, 0.1676], ["Si", 0.6667, 0.6667, 0.1676], ["Si", 0.8333, 0.0, 0.1676], ["Si", 0.6667, 0.1667, 0.1676], ["Si", 0.8333, 0.5, 0.1676], ["Si", 0.0, 0.8333, 0.1676], ["Si", 0.0, 0.3333, 0.1676], ["C", 1.0, 0.5, 0.1815], ["C", 0.1667, 0.8333, 0.1815], ["C", 0.0, 0.0, 0.1815], ["C", 0.1667, 0.3333, 0.1815], ["C", 0.3333, 0.6667, 0.1815], ["C", 0.3333, 0.1667, 0.1815], ["C", 0.5, 0.5, 0.1815], ["C", 0.6667, 0.8333, 0.1815], ["C", 0.5, 1.0, 0.1815], ["C", 0.6667, 0.3333, 0.1815], ["C", 0.8333, 0.6667, 0.1815], ["C", 0.8333, 0.1667, 0.1815], ["Si", 1.0, 0.5, 0.2235], ["Si", 0.1667, 0.8333, 0.2235], ["Si", 0.0, 0.0, 0.2235], ["Si", 0.1667, 0.3333, 0.2235], ["Si", 0.3333, 0.6667, 0.2235], ["Si", 0.3333, 0.1667, 0.2235], ["Si", 0.5, 0.5, 0.2235], ["Si", 0.6667, 0.8333, 0.2235], ["Si", 0.5, 1.0, 0.2235], ["Si", 0.6667, 0.3333, 0.2235], ["Si", 0.8333, 0.6667, 0.2235], ["Si", 0.8333, 0.1667, 0.2235], ["C", 0.1667, 0.6667, 0.2375], ["C", 0.3333, 0.0, 0.2375], ["C", 0.1667, 0.1667, 0.2375], ["C", 0.3333, 0.5, 0.2375], ["C", 0.5, 0.8333, 0.2375], ["C", 0.5, 0.3333, 0.2375], ["C", 0.6667, 0.6667, 0.2375], ["C", 0.8333, 0.0, 0.2375], ["C", 0.6667, 0.1667, 0.2375], ["C", 0.8333, 0.5, 0.2375], ["C", 0.0, 0.8333, 0.2375], ["C", 0.0, 0.3333, 0.2375], ["H", 0.1667, 0.6667, 0.2612], ["H", 0.3333, 0.0, 0.2612], ["H", 0.1667, 0.1667, 0.2612], ["H", 0.3333, 0.5, 0.2612], ["H", 0.5, 0.8333, 0.2612], ["H", 0.5, 0.3333, 0.2612], ["H", 0.6667, 0.6667, 0.2612], ["H", 0.8333, 0.0, 0.2612], ["H", 0.6667, 0.1667, 0.2612], ["H", 0.8333, 0.5, 0.2612], ["H", 0.0, 0.8333, 0.2612], ["H", 0.0, 0.3333, 0.2612], ["O", 0.2308, 0.2619, 0.7387], ["O", 0.0087, 0.5437, 0.8552], ["O", 0.4924, 0.2352, 0.7522], ["La", 0.7591, 0.4624, 0.8666], ["La", 0.7099, 0.0034, 0.6775], ["Hf", 0.4423, 0.6364, 0.6733], ["O", 0.293, 0.4664, 0.6979], ["O", 0.511, 0.7963, 0.7019], ["O", 0.1945, 0.5189, 0.9173], ["O", 0.1197, 0.926, 0.7008], ["O", 0.8873, 0.8498, 0.7599], ["O", 0.4755, 0.2965, 0.8563], ["O", 0.1733, 0.9767, 0.8863], ["O", 0.4778, 0.0348, 0.796], ["O", 0.3565, 0.3869, 0.8137], ["O", 0.7472, 0.8625, 0.8751], ["La", 0.1754, 0.2167, 0.6798], ["Hf", 0.6756, 0.0281, 0.8093], ["O", 0.0057, 0.5152, 0.9629], ["O", 0.3292, 0.659, 0.9644], ["O", 0.2726, 0.6429, 0.8054], ["Hf", 0.2736, 0.8256, 0.797], ["O", 0.8327, 0.6636, 0.9654], ["Hf", 0.4263, 0.5889, 0.7983], ["O", 0.4586, 0.1501, 0.9174], ["Hf", 0.347, 0.3895, 0.8603], ["La", 0.9187, 0.3998, 0.6816], ["O", 0.9968, 0.2538, 0.7118], ["Hf", 0.9497, 0.827, 0.6724], ["O", 0.7943, 0.3293, 0.9125], ["La", 0.9652, 0.1036, 0.7556], ["O", 0.0085, 0.5203, 0.643], ["O", 0.52, 0.6873, 0.9142], ["O", 0.3228, 0.3507, 0.9061], ["La", 0.8308, 0.7399, 0.8059], ["La", 0.9901, 0.0197, 0.8606], ["O", 0.1402, 0.8388, 0.6462], ["O", 0.7238, 0.509, 0.8199], ["La", 0.2192, 0.103, 0.9306], ["O", 0.3121, 0.8835, 0.7511], ["O", 0.5156, 0.0002, 0.6444], ["Hf", 0.2002, 0.6988, 0.933], ["O", 0.0556, 0.3394, 0.7733], ["La", 0.0003, 0.29, 0.9219], ["Hf", 0.512, 0.0568, 0.7482], ["Hf", 0.1018, 0.7527, 0.8695], ["O", 0.327, 0.6716, 0.6443], ["O", 0.7503, 0.2302, 0.8257], ["Hf", 0.623, 0.1363, 0.9337], ["O", 0.0072, 0.9915, 0.9636], ["O", 0.5742, 0.5779, 0.7049], ["O", 0.6761, 0.3356, 0.9645], ["O", 0.6138, 0.7771, 0.7974], ["La", 0.5308, 0.3116, 0.8019], ["O", 0.9902, 0.9986, 0.6459], ["O", 0.6785, 0.3512, 0.6465], ["O", 0.687, 0.0328, 0.762], ["O", 0.992, 0.0789, 0.9086], ["La", 0.7895, 0.8164, 0.9275], ["O", 0.3673, 0.5643, 0.7549], ["O", 0.0656, 0.7497, 0.7883], ["O", 0.4971, 0.4957, 0.9653], ["La", 0.3605, 0.0158, 0.6761], ["Hf", 0.1677, 0.4403, 0.7355], ["O", 0.8467, 0.6006, 0.6958], ["O", 0.5995, 0.9983, 0.902], ["O", 0.1843, 0.8378, 0.9633], ["Hf", 0.8258, 0.5089, 0.9375], ["O", 0.8378, 0.8884, 0.6995], ["O", 0.9297, 0.7623, 0.8549], ["O", 0.0743, 0.5508, 0.7231], ["Hf", 0.5449, 0.8037, 0.8768], ["Hf", 0.4444, 0.39, 0.7329], ["O", 0.5732, 0.0874, 0.7064], ["O", 0.129, 0.2901, 0.8568], ["O", 0.5381, 0.9228, 0.8427], ["O", 0.1828, 0.3332, 0.9624], ["O", 0.5024, 0.508, 0.6455], ["La", 0.0407, 0.7435, 0.7369], ["O", 0.7238, 0.5632, 0.9091], ["O", 0.5021, 0.0031, 0.9658], ["O", 0.4443, 0.6031, 0.8528], ["La", 0.4303, 0.051, 0.8699], ["O", 0.6345, 0.805, 0.6454], ["O", 0.0124, 0.6561, 0.9128], ["La", 0.0151, 0.3728, 0.8221], ["O", 0.1596, 0.3426, 0.6438], ["O", 0.2956, 0.8014, 0.8954], ["Hf", 0.3718, 0.5147, 0.9346], ["O", 0.6705, 0.8353, 0.9652], ["O", 0.2433, 0.8788, 0.8376], ["Hf", 0.6486, 0.4873, 0.6733], ["O", 0.4816, 0.3114, 0.6952], ["O", 0.8196, 0.17, 0.9619], ["O", 0.8829, 0.0609, 0.8119], ["O", 0.5709, 0.5177, 0.7688], ["O", 0.3208, 0.1653, 0.6451], ["La", 0.6468, 0.7619, 0.7396], ["O", 0.8418, 0.1931, 0.6454], ["O", 0.8094, 0.6632, 0.6436]]}, "structure_after_r2scan": {"lattice_angstrom": [[9.228, 5.328, 0.0], [-9.228, 5.328, 0.0], [0.0, 0.0, 45.067]], "sites_fractional": [["Si", 0.0007, 0.5046, 0.6069], ["Si", 0.1604, 0.8333, 0.6093], ["Si", 0.9956, 0.9998, 0.6084], ["Si", 0.1623, 0.3353, 0.6074], ["Si", 0.3291, 0.6681, 0.6077], ["Si", 0.3295, 0.166, 0.6081], ["Si", 0.4974, 0.4997, 0.6073], ["Si", 0.6579, 0.8268, 0.6083], ["Si", 0.5015, 0.9993, 0.6078], ["Si", 0.6677, 0.3347, 0.6085], ["Si", 0.8273, 0.6654, 0.6063], ["Si", 0.8343, 0.1733, 0.6085], ["C", 0.1657, 0.6709, 0.5938], ["C", 0.3315, 0.9992, 0.5952], ["C", 0.1629, 0.1664, 0.5944], ["C", 0.3317, 0.5009, 0.5942], ["C", 0.497, 0.8323, 0.5935], ["C", 0.4986, 0.333, 0.5949], ["C", 0.6622, 0.6651, 0.5932], ["C", 0.8281, 0.9996, 0.5957], ["C", 0.6661, 0.1686, 0.5943], ["C", 0.8313, 0.5007, 0.5937], ["C", 0.9955, 0.8335, 0.5942], ["C", 0.9983, 0.3362, 0.5932], ["Si", 0.1669, 0.6679, 0.5523], ["Si", 0.3328, 0.9993, 0.5528], ["Si", 0.1657, 0.1662, 0.5524], ["Si", 0.3332, 0.5002, 0.5523], ["Si", 0.4994, 0.833, 0.5521], ["Si", 0.4999, 0.3332, 0.5525], ["Si", 0.6656, 0.6664, 0.5518], ["Si", 0.8321, 0.9998, 0.5529], ["Si", 0.6668, 0.1673, 0.5524], ["Si", 0.8328, 0.4997, 0.5521], ["Si", 0.9995, 0.8334, 0.5523], ["Si", 0.9995, 0.3336, 0.552], ["C", 0.1667, 0.5, 0.5384], ["C", 0.3333, 0.8333, 0.5384], ["C", 0.1667, 1.0, 0.5384], ["C", 0.3333, 0.3333, 0.5384], ["C", 0.5, 0.6667, 0.5384], ["C", 0.5, 0.1667, 0.5384], ["C", 0.6667, 0.5, 0.5384], ["C", 0.8333, 0.8333, 0.5384], ["C", 0.6667, 1.0, 0.5384], ["C", 0.8333, 0.3333, 0.5384], ["C", 0.0, 0.6667, 0.5384], ["C", 0.0, 0.1667, 0.5384], ["Si", 0.1667, 0.5, 0.4963], ["Si", 0.3333, 0.8333, 0.4963], ["Si", 0.1667, 1.0, 0.4963], ["Si", 0.3333, 0.3333, 0.4963], ["Si", 0.5, 0.6667, 0.4963], ["Si", 0.5, 0.1667, 0.4963], ["Si", 0.6667, 0.5, 0.4963], ["Si", 0.8333, 0.8333, 0.4963], ["Si", 0.6667, 1.0, 0.4963], ["Si", 0.8333, 0.3333, 0.4963], ["Si", 0.0, 0.6667, 0.4963], ["Si", 0.0, 0.1667, 0.4963], ["C", 0.1667, 0.6667, 0.4823], ["C", 0.3333, 0.0, 0.4823], ["C", 0.1667, 0.1667, 0.4823], ["C", 0.3333, 0.5, 0.4823], ["C", 0.5, 0.8333, 0.4823], ["C", 0.5, 0.3333, 0.4823], ["C", 0.6667, 0.6667, 0.4823], ["C", 0.8333, 0.0, 0.4823], ["C", 0.6667, 0.1667, 0.4823], ["C", 0.8333, 0.5, 0.4823], ["C", 0.0, 0.8333, 0.4823], ["C", 0.0, 0.3333, 0.4823], ["Si", 0.1667, 0.6667, 0.4405], ["Si", 0.3333, 0.0, 0.4405], ["Si", 0.1667, 0.1667, 0.4405], ["Si", 0.3333, 0.5, 0.4405], ["Si", 0.5, 0.8333, 0.4405], ["Si", 0.5, 0.3333, 0.4405], ["Si", 0.6667, 0.6667, 0.4405], ["Si", 0.8333, 0.0, 0.4405], ["Si", 0.6667, 0.1667, 0.4405], ["Si", 0.8333, 0.5, 0.4405], ["Si", 0.0, 0.8333, 0.4405], ["Si", 0.0, 0.3333, 0.4405], ["C", 1.0, 0.5, 0.4266], ["C", 0.1667, 0.8333, 0.4266], ["C", 0.0, 0.0, 0.4266], ["C", 0.1667, 0.3333, 0.4266], ["C", 0.3333, 0.6667, 0.4266], ["C", 0.3333, 0.1667, 0.4266], ["C", 0.5, 0.5, 0.4266], ["C", 0.6667, 0.8333, 0.4266], ["C", 0.5, 1.0, 0.4266], ["C", 0.6667, 0.3333, 0.4266], ["C", 0.8333, 0.6667, 0.4266], ["C", 0.8333, 0.1667, 0.4266], ["Si", 1.0, 0.5, 0.3846], ["Si", 0.1667, 0.8333, 0.3846], ["Si", 0.0, 0.0, 0.3846], ["Si", 0.1667, 0.3333, 0.3846], ["Si", 0.3333, 0.6667, 0.3846], ["Si", 0.3333, 0.1667, 0.3846], ["Si", 0.5, 0.5, 0.3846], ["Si", 0.6667, 0.8333, 0.3846], ["Si", 0.5, 1.0, 0.3846], ["Si", 0.6667, 0.3333, 0.3846], ["Si", 0.8333, 0.6667, 0.3846], ["Si", 0.8333, 0.1667, 0.3846], ["C", 0.1667, 0.6667, 0.3706], ["C", 0.3333, 0.0, 0.3706], ["C", 0.1667, 0.1667, 0.3706], ["C", 0.3333, 0.5, 0.3706], ["C", 0.5, 0.8333, 0.3706], ["C", 0.5, 0.3333, 0.3706], ["C", 0.6667, 0.6667, 0.3706], ["C", 0.8333, 0.0, 0.3706], ["C", 0.6667, 0.1667, 0.3706], ["C", 0.8333, 0.5, 0.3706], ["C", 0.0, 0.8333, 0.3706], ["C", 0.0, 0.3333, 0.3706], ["H", 0.1667, 0.6667, 0.3469], ["H", 0.3333, 0.0, 0.3469], ["H", 0.1667, 0.1667, 0.3469], ["H", 0.3333, 0.5, 0.3469], ["H", 0.5, 0.8333, 0.3469], ["H", 0.5, 0.3333, 0.3469], ["H", 0.6667, 0.6667, 0.3469], ["H", 0.8333, 0.0, 0.3469], ["H", 0.6667, 0.1667, 0.3469], ["H", 0.8333, 0.5, 0.3469], ["H", 0.0, 0.8333, 0.3469], ["H", 0.0, 0.3333, 0.3469], ["Si", 0.0043, 0.5011, 0.9992], ["Si", 0.1679, 0.8316, 0.9987], ["Si", 0.0001, 0.9946, 0.9987], ["Si", 0.1724, 0.3341, 0.9985], ["Si", 0.3368, 0.666, 0.0002], ["Si", 0.3361, 0.1663, 0.0088], ["Si", 0.5028, 0.5011, 0.0005], ["Si", 0.6689, 0.8333, 0.9998], ["Si", 0.5036, 0.9984, 0.0007], ["Si", 0.6706, 0.3306, 0.0003], ["Si", 0.8348, 0.666, 0.001], ["Si", 0.8327, 0.164, 0.9981], ["C", 0.1695, 0.6669, 0.0136], ["C", 0.3344, 0.998, 0.014], ["C", 0.1674, 0.1653, 0.0135], ["C", 0.3352, 0.4989, 0.0142], ["C", 0.5013, 0.832, 0.0143], ["C", 0.5042, 0.3336, 0.0142], ["C", 0.6686, 0.666, 0.0145], ["C", 0.8369, 0.001, 0.0133], ["C", 0.6689, 0.1654, 0.0143], ["C", 0.8359, 0.4984, 0.0139], ["C", 0.0028, 0.8319, 0.0139], ["C", 0.0028, 0.3321, 0.012], ["Si", 0.1665, 0.6664, 0.0555], ["Si", 0.333, 0.9986, 0.0567], ["Si", 0.1656, 0.1664, 0.0564], ["Si", 0.3333, 0.5003, 0.0557], ["Si", 0.5006, 0.833, 0.0558], ["Si", 0.5015, 0.3341, 0.0568], ["Si", 0.6668, 0.667, 0.0558], ["Si", 0.8338, 0.0001, 0.0552], ["Si", 0.6679, 0.1664, 0.0558], ["Si", 0.8343, 0.4995, 0.0557], ["Si", 0.0, 0.8326, 0.0556], ["Si", 0.0005, 0.3333, 0.0549], ["C", 0.1667, 0.5, 0.0697], ["C", 0.3333, 0.8333, 0.0697], ["C", 0.1667, 1.0, 0.0697], ["C", 0.3333, 0.3333, 0.0697], ["C", 0.5, 0.6667, 0.0697], ["C", 0.5, 0.1667, 0.0697], ["C", 0.6667, 0.5, 0.0697], ["C", 0.8333, 0.8333, 0.0697], ["C", 0.6667, 1.0, 0.0697], ["C", 0.8333, 0.3333, 0.0697], ["C", 0.0, 0.6667, 0.0697], ["C", 0.0, 0.1667, 0.0697], ["Si", 0.1667, 0.5, 0.1117], ["Si", 0.3333, 0.8333, 0.1117], ["Si", 0.1667, 1.0, 0.1117], ["Si", 0.3333, 0.3333, 0.1117], ["Si", 0.5, 0.6667, 0.1117], ["Si", 0.5, 0.1667, 0.1117], ["Si", 0.6667, 0.5, 0.1117], ["Si", 0.8333, 0.8333, 0.1117], ["Si", 0.6667, 1.0, 0.1117], ["Si", 0.8333, 0.3333, 0.1117], ["Si", 0.0, 0.6667, 0.1117], ["Si", 0.0, 0.1667, 0.1117], ["C", 0.1667, 0.6667, 0.1257], ["C", 0.3333, 0.0, 0.1257], ["C", 0.1667, 0.1667, 0.1257], ["C", 0.3333, 0.5, 0.1257], ["C", 0.5, 0.8333, 0.1257], ["C", 0.5, 0.3333, 0.1257], ["C", 0.6667, 0.6667, 0.1257], ["C", 0.8333, 0.0, 0.1257], ["C", 0.6667, 0.1667, 0.1257], ["C", 0.8333, 0.5, 0.1257], ["C", 0.0, 0.8333, 0.1257], ["C", 0.0, 0.3333, 0.1257], ["Si", 0.1667, 0.6667, 0.1676], ["Si", 0.3333, 0.0, 0.1676], ["Si", 0.1667, 0.1667, 0.1676], ["Si", 0.3333, 0.5, 0.1676], ["Si", 0.5, 0.8333, 0.1676], ["Si", 0.5, 0.3333, 0.1676], ["Si", 0.6667, 0.6667, 0.1676], ["Si", 0.8333, 0.0, 0.1676], ["Si", 0.6667, 0.1667, 0.1676], ["Si", 0.8333, 0.5, 0.1676], ["Si", 0.0, 0.8333, 0.1676], ["Si", 0.0, 0.3333, 0.1676], ["C", 1.0, 0.5, 0.1815], ["C", 0.1667, 0.8333, 0.1815], ["C", 0.0, 0.0, 0.1815], ["C", 0.1667, 0.3333, 0.1815], ["C", 0.3333, 0.6667, 0.1815], ["C", 0.3333, 0.1667, 0.1815], ["C", 0.5, 0.5, 0.1815], ["C", 0.6667, 0.8333, 0.1815], ["C", 0.5, 1.0, 0.1815], ["C", 0.6667, 0.3333, 0.1815], ["C", 0.8333, 0.6667, 0.1815], ["C", 0.8333, 0.1667, 0.1815], ["Si", 1.0, 0.5, 0.2235], ["Si", 0.1667, 0.8333, 0.2235], ["Si", 0.0, 0.0, 0.2235], ["Si", 0.1667, 0.3333, 0.2235], ["Si", 0.3333, 0.6667, 0.2235], ["Si", 0.3333, 0.1667, 0.2235], ["Si", 0.5, 0.5, 0.2235], ["Si", 0.6667, 0.8333, 0.2235], ["Si", 0.5, 1.0, 0.2235], ["Si", 0.6667, 0.3333, 0.2235], ["Si", 0.8333, 0.6667, 0.2235], ["Si", 0.8333, 0.1667, 0.2235], ["C", 0.1667, 0.6667, 0.2375], ["C", 0.3333, 0.0, 0.2375], ["C", 0.1667, 0.1667, 0.2375], ["C", 0.3333, 0.5, 0.2375], ["C", 0.5, 0.8333, 0.2375], ["C", 0.5, 0.3333, 0.2375], ["C", 0.6667, 0.6667, 0.2375], ["C", 0.8333, 0.0, 0.2375], ["C", 0.6667, 0.1667, 0.2375], ["C", 0.8333, 0.5, 0.2375], ["C", 0.0, 0.8333, 0.2375], ["C", 0.0, 0.3333, 0.2375], ["H", 0.1667, 0.6667, 0.2612], ["H", 0.3333, 0.0, 0.2612], ["H", 0.1667, 0.1667, 0.2612], ["H", 0.3333, 0.5, 0.2612], ["H", 0.5, 0.8333, 0.2612], ["H", 0.5, 0.3333, 0.2612], ["H", 0.6667, 0.6667, 0.2612], ["H", 0.8333, 0.0, 0.2612], ["H", 0.6667, 0.1667, 0.2612], ["H", 0.8333, 0.5, 0.2612], ["H", 0.0, 0.8333, 0.2612], ["H", 0.0, 0.3333, 0.2612], ["O", 0.238, 0.2488, 0.7353], ["O", 0.0233, 0.5413, 0.8541], ["O", 0.5007, 0.2208, 0.7517], ["La", 0.7753, 0.4681, 0.8666], ["La", 0.7174, 0.9973, 0.6771], ["Hf", 0.443, 0.6306, 0.6728], ["O", 0.2853, 0.4631, 0.6955], ["O", 0.5192, 0.7905, 0.7015], ["O", 0.1962, 0.5132, 0.9168], ["O", 0.1309, 0.925, 0.7002], ["O", 0.9018, 0.8323, 0.7575], ["O", 0.4962, 0.2906, 0.8556], ["O", 0.1841, 0.9768, 0.8842], ["O", 0.4936, 0.0225, 0.795], ["O", 0.3752, 0.3727, 0.8128], ["O", 0.7542, 0.8516, 0.875], ["La", 0.1759, 0.2118, 0.6783], ["Hf", 0.6906, 0.0078, 0.8076], ["O", 0.0079, 0.512, 0.9624], ["O", 0.3316, 0.6557, 0.9638], ["O", 0.2838, 0.6268, 0.8026], ["Hf", 0.2895, 0.8139, 0.7964], ["O", 0.8353, 0.6614, 0.9649], ["Hf", 0.4383, 0.5708, 0.7963], ["O", 0.4631, 0.1436, 0.9166], ["Hf", 0.3624, 0.3793, 0.8593], ["La", 0.9254, 0.3941, 0.6809], ["O", 0.9989, 0.241, 0.7109], ["Hf", 0.96, 0.8219, 0.6719], ["O", 0.7982, 0.3252, 0.9121], ["La", 0.9767, 0.0858, 0.7533], ["O", 0.0072, 0.5185, 0.6425], ["O", 0.5232, 0.6793, 0.9137], ["O", 0.3289, 0.3454, 0.9053], ["La", 0.845, 0.7353, 0.8043], ["La", 0.9971, 0.0125, 0.8597], ["O", 0.1434, 0.8392, 0.6456], ["O", 0.7501, 0.501, 0.818], ["La", 0.2222, 0.0943, 0.9284], ["O", 0.328, 0.8697, 0.75], ["O", 0.5156, 0.9978, 0.6439], ["Hf", 0.2014, 0.6931, 0.9331], ["O", 0.0645, 0.3207, 0.7726], ["La", 0.003, 0.2835, 0.9232], ["Hf", 0.5257, 0.0439, 0.7478], ["Hf", 0.1129, 0.7466, 0.8689], ["O", 0.3298, 0.6683, 0.6439], ["O", 0.7761, 0.2139, 0.8215], ["Hf", 0.6262, 0.1304, 0.9333], ["O", 0.0119, 0.9924, 0.9631], ["O", 0.5714, 0.5645, 0.704], ["O", 0.6746, 0.3312, 0.9639], ["O", 0.62, 0.7627, 0.7948], ["La", 0.5546, 0.3026, 0.8014], ["O", 0.9901, 0.9931, 0.6455], ["O", 0.6779, 0.3485, 0.6454], ["O", 0.7011, 0.0174, 0.7603], ["O", 0.9993, 0.076, 0.9077], ["La", 0.7948, 0.8138, 0.9279], ["O", 0.376, 0.5395, 0.7532], ["O", 0.0851, 0.7462, 0.7873], ["O", 0.4979, 0.4901, 0.9649], ["La", 0.3751, 0.0268, 0.6766], ["Hf", 0.1716, 0.4262, 0.7347], ["O", 0.8566, 0.6014, 0.6946], ["O", 0.6086, 0.9947, 0.9013], ["O", 0.1845, 0.8373, 0.9626], ["Hf", 0.8273, 0.5037, 0.9376], ["O", 0.8469, 0.8878, 0.6992], ["O", 0.9418, 0.7567, 0.8538], ["O", 0.0762, 0.5367, 0.7235], ["Hf", 0.5535, 0.7921, 0.8759], ["Hf", 0.4537, 0.3746, 0.7331], ["O", 0.5873, 0.0867, 0.7061], ["O", 0.1459, 0.2799, 0.8532], ["O", 0.5505, 0.9104, 0.8415], ["O", 0.1859, 0.3297, 0.9622], ["O", 0.5059, 0.5053, 0.6449], ["La", 0.0596, 0.7402, 0.7361], ["O", 0.7308, 0.5624, 0.9089], ["O", 0.5001, 0.0008, 0.9652], ["O", 0.458, 0.592, 0.8517], ["La", 0.4427, 0.0422, 0.8692], ["O", 0.6357, 0.8023, 0.6445], ["O", 0.0152, 0.6501, 0.9118], ["La", 0.0337, 0.374, 0.8206], ["O", 0.1558, 0.3381, 0.6431], ["O", 0.3007, 0.7958, 0.8959], ["Hf", 0.3733, 0.5084, 0.934], ["O", 0.6707, 0.8342, 0.9646], ["O", 0.2579, 0.8666, 0.8371], ["Hf", 0.6554, 0.4867, 0.6723], ["O", 0.4905, 0.3035, 0.6943], ["O", 0.8203, 0.1663, 0.9618], ["O", 0.8883, 0.0164, 0.81], ["O", 0.5846, 0.505, 0.7683], ["O", 0.3234, 0.1644, 0.6443], ["La", 0.6569, 0.7498, 0.738], ["O", 0.8416, 0.1893, 0.6447], ["O", 0.8113, 0.6627, 0.643]]}, "definitions": "The barrier for holes is the channel's valence edge less the insulator's, and that for electrons is the insulator's conduction edge less the channel's. By our own rule, the glass's valence edge passes over one filled level for every 20 anions, which in oxides usually puts it 0.2 to 0.7 eV under the highest, and with nitrogen can put it further. Its conduction edge passes over up to as many empty levels that are spread over fewer than ten atoms.", "run_times": ["r²SCAN and HSE06 on the channel's crystal (8 atoms): 8 s on 16 vCPUs (Intel Xeon).", "melt, quench and vibrations of the glass with PET-MAD, 6 runs (99 atoms): 818 to 2,254 s each on 4 vCPUs (AMD EPYC, Intel Xeon).", "r²SCAN relaxation of the glass in the DFT code, 6 runs (99 atoms): 129 to 934 s each on 16 vCPUs (AMD EPYC, Intel Xeon).", "levels of the glass in the DFT code, once with HSE06 and twice with dielectric-dependent PBE0, 6 runs (99 atoms): 466 to 1,230 s each on 16 vCPUs (AMD EPYC, Intel Xeon).", "melt and quench of the insulator on the channel with PET-MAD, 10 runs (268 atoms): 567 to 1,858 s each on 16 vCPUs (AMD EPYC, Intel Xeon).", "r²SCAN relaxation of the stack in the DFT code, 10 runs (364 atoms): 276 to 1,226 s each on 16 vCPUs (AMD EPYC, Intel Xeon)."]}